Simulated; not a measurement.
{"formula": "Sr2FeH6", "space_group": "Fm-3m", "property": "phonon spectrum", "method": {"name": "harmonic phonons by finite displacements in r²SCAN", "program": "The DFT code for the forces and phonopy 4.13 for the interpolation, with our own scripts for the force constants and sums", "known_error": "In our tests of r²SCAN on insulators without moments, the highest optical frequency at Γ, without any longitudinal shift, was typically 1.3% from the measured one (91 crystals) and the entropy at 298 K 1.2% (62), with nine in ten within about 6 and 4%, but one soft polar mode was 30% too low."}, "notes": ["The force constants are from frozen waves at 8 distinct wavevectors, on a superlattice that is at least 20 Å across.", "The LO–TO splitting is from Born charges and ε∞ found by perturbation theory with r²SCAN.", "The sums over the modes are given whether or not the crystal survives to each temperature, and leave out anharmonicity and thermal expansion.", "An instability between the calculated wavevectors could be missed, as could a weak one to a uniform strain.", "The Debye temperature is that of a Debye spectrum with the same mean frequency, and can lie far from the usual one, which rests on the sound waves.", "The dispersion's lines are in the reciprocal axes of the conventional cell, and run from Γ up to the wave that doubles the primitive cell. At ζ = 0 the longitudinal modes have their shift for that direction.", "The remaining notes are on the crystal's structure and ground state.", "The gap in r²SCAN is typically 20 to 30% too narrow, by our tests."], "structure": {"cell": {"a": 7.403}, "sites": [["Sr", "8c", 0.25, 0.25, 0.25], ["Fe", "4a", 0, 0, 0], ["H", "24e", 0.218, 0, 0]], "relaxed_in": "r²SCAN", "starting_structure": "a calculated one from the Materials Project"}, "values": {"has_imaginary_modes": false, "highest_frequency_cm-1": 1668, "optical_frequencies_at_gamma_cm-1": [142, 142, 142, 187, 187, 187, 575, 575, 575, 869, 869, 869, 908, 908, 908, 958, 958, 958, 1509, 1509, 1509, 1611, 1611, 1649], "frequencies_at_zone_boundary_cm-1": {"X": [90, 90, 91, 147, 147, 185, 185, 186, 237, 598, 620, 620, 870, 870, 873, 908, 908, 910, 951, 951, 978, 1503, 1503, 1517, 1608, 1628, 1668], "L": [98, 98, 125, 125, 135, 156, 184, 184, 232, 592, 609, 609, 862, 875, 875, 903, 903, 918, 953, 953, 979, 1475, 1475, 1589, 1627, 1627, 1636]}, "dispersion_cm-1": {"(ζ, 0, 0)": {"ζ = 0": [0, 0, 0, 142, 142, 142, 187, 187, 276, 575, 575, 575, 869, 869, 869, 908, 908, 919, 958, 958, 958, 1509, 1509, 1567, 1611, 1611, 1649], "ζ = 1/2": [61, 61, 117, 120, 146, 146, 186, 186, 264, 587, 597, 597, 869, 869, 871, 908, 908, 915, 955, 955, 968, 1506, 1506, 1536, 1609, 1635, 1651], "ζ = 1": [90, 90, 91, 147, 147, 185, 185, 186, 237, 598, 620, 620, 870, 870, 873, 908, 908, 910, 951, 951, 978, 1503, 1503, 1517, 1608, 1628, 1668]}, "(ζ, ζ, 0)": {"ζ = 0": [0, 0, 0, 142, 142, 142, 187, 187, 276, 575, 575, 575, 869, 869, 869, 908, 908, 919, 958, 958, 958, 1509, 1509, 1567, 1611, 1611, 1649], "ζ = 1/2": [80, 103, 120, 126, 136, 157, 185, 196, 237, 598, 604, 608, 866, 871, 875, 903, 908, 914, 953, 962, 967, 1475, 1508, 1547, 1627, 1635, 1642], "ζ = 1": [90, 90, 91, 147, 147, 185, 185, 186, 237, 598, 620, 620, 870, 870, 873, 908, 908, 910, 951, 951, 978, 1503, 1503, 1517, 1608, 1628, 1668]}, "(ζ, ζ, ζ)": {"ζ = 0": [0, 0, 0, 142, 142, 142, 187, 187, 276, 575, 575, 575, 869, 869, 869, 908, 908, 919, 958, 958, 958, 1509, 1509, 1567, 1611, 1611, 1649], "ζ = 1/4": [61, 61, 93, 137, 137, 143, 186, 186, 259, 584, 592, 592, 865, 872, 872, 906, 906, 919, 956, 956, 969, 1491, 1491, 1577, 1620, 1620, 1644], "ζ = 1/2": [98, 98, 125, 125, 135, 156, 184, 184, 232, 592, 609, 609, 862, 875, 875, 903, 903, 918, 953, 953, 979, 1475, 1475, 1589, 1627, 1627, 1636]}}, "density_of_states": {"bin_width_cm-1": 100, "percent_of_modes": [7, 22, 4, 0, 0, 4, 7, 0, 11, 22, 0, 0, 0, 0, 5, 6, 11]}, "mean_frequency_cm-1": 770, "mean_frequency_by_element_cm-1": {"Sr": 127, "Fe": 248, "H": 1071}, "debye_temperature_of_the_mean_frequency_K": 1477, "widest_gap_cm-1": 496, "branch_groups": [{"branches": 9, "range_cm-1": [0, 276], "kinetic_energy_percent": {"Sr": 67, "Fe": 31}}, {"branches": 3, "range_cm-1": [575, 620], "kinetic_energy_percent": {"H": 100}}, {"branches": 3, "range_cm-1": [862, 875], "kinetic_energy_percent": {"H": 100}}, {"branches": 3, "range_cm-1": [903, 919], "kinetic_energy_percent": {"H": 97}}, {"branches": 3, "range_cm-1": [951, 979], "kinetic_energy_percent": {"H": 100}}, {"branches": 3, "range_cm-1": [1475, 1589], "kinetic_energy_percent": {"H": 97}}, {"branches": 3, "range_cm-1": [1608, 1668], "kinetic_energy_percent": {"H": 100}}], "zero_point_energy_meV_per_atom": 143.2, "vibrational_free_energy_meV_per_atom": {"50 K": 143, "100 K": 142, "200 K": 135, "298 K": 124, "600 K": 66, "1000 K": -54}, "vibrational_entropy_J_per_K_mol_atoms": {"50 K": 1.1, "100 K": 4.1, "200 K": 9.0, "298 K": 13.1, "600 K": 23.4, "1000 K": 33.7}, "isochoric_heat_capacity_J_per_K_mol_atoms": {"50 K": 2.6, "100 K": 5.8, "200 K": 8.7, "298 K": 11.6, "600 K": 18.1, "1000 K": 21.8}, "isochoric_specific_heat_at_298_K_J_per_g_K": 0.439, "mean_on_site_force_constant_N_per_m": {"Sr": 95, "Fe": 405, "H": 77}, "rms_displacement_along_one_axis_at_298_K_Å": {"Sr": 0.087, "Fe": 0.075, "H": 0.149}, "rms_displacement_along_one_axis_at_0_K_Å": {"Sr": 0.041, "Fe": 0.041, "H": 0.135}}, "ground_state": {"method": "r²SCAN", "program": "dft", "energy_above_hull_meV_per_atom": 0, "magnetic_order": "none"}, "notes_on_the_results": {"notes": ["The optical frequencies at Γ are without the shift of the longitudinal modes, which takes none above the highest.", "The zone's boundary is listed only where a wave doubles the cell. The softest mode there has 100% of its kinetic energy on Sr, and moves the atoms mostly across the wavevector. Sr moves furthest."]}, "run_times": {"this_property": ["r²SCAN single point (9 atoms, 8×8×8 k-mesh): 10 s on 4 vCPUs (AMD EPYC).", "r²SCAN single point, 35 runs: from 12 s (9 atoms, 8×8×8 k-mesh) to 52 s (36 atoms, 128 k-points) on 16 vCPUs, summing to 18 min.", "r²SCAN DFPT permittivity and Born charges with their ground state (9 atoms, 5×5×5 k-mesh, further k-points of its own for the field's response): 12 s on 4 vCPUs (AMD EPYC).", "phonopy, phonon spectrum and thermal properties from given force constants (9 atoms): 3 s on 4 vCPUs (AMD EPYC).", "phonopy, phonon density of states from given force constants (9 atoms): 3 s on 4 vCPUs (AMD EPYC).", "phonopy, phonon dispersion from given force constants (9 atoms): 2 s on 4 vCPUs (AMD EPYC).", "Together these used 4.9 vCPU-hours."]}}